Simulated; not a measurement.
{"material": "amorphous Si₆₈B₂₇Zr₅ oxynitride with 59% N", "nominal_atomic_percent": {"B": 11.06, "N": 34.82, "O": 24.2, "Si": 27.87, "Zr": 2.05}, "how_its_cells_were_made": "The learned potential PET-MAD-S 1.6 cooled 6 melts of about 101 atoms (starting temperature 3800 to 4400 K) at 100 to 120 K/ps, with its pressure corrected to DFT's, to 45% of their starting temperature, and then to 300 K in a few ps. VASP, in r²SCAN+rVV10 without spin, then relaxed each glass's atoms and volume at 0 K. Springs kept the hot anions from pairing. So fast a quench leaves more disorder than a real glass has, and the composition may really crystallise or unmix.", "cell": "Number 5 of 6. One cell's values scatter about the glass's.", "atoms_in_the_cell": {"B": 12, "N": 36, "O": 26, "Si": 29, "Zr": 2}, "structure": {"method": "A learned potential's quench, last relaxed in r²SCAN+rVV10 by our DFT code.", "cubic_cell_side_angstrom": 10.727, "positions_angstrom": {"B": [[1.01, 7.57, 8.91], [3.83, 1.43, 6.34], [0.02, 9.36, 2.17], [3.62, 4.65, 7.33], [2.24, 1.9, 4.21], [2.97, 6.35, 9.29], [9.05, 7.75, 2.28], [4.06, 5.11, 5.1], [0.46, 2.49, 0.01], [7.11, 8.47, 0.95], [4.29, 2.61, 8.49], [4.85, 2.32, 0.6]], "N": [[1.3, 10.15, 6.08], [1.77, 3.19, 3.86], [2.88, 4.39, 1.52], [4.82, 6.43, 1.71], [9.78, 2.94, 0.18], [8.92, 5.7, 10.38], [5.08, 0.88, 5.82], [6.89, 9.76, 8.0], [0.55, 9.06, 3.5], [7.4, 0.13, 5.5], [7.24, 9.89, 0.69], [8.08, 0.86, 9.6], [2.98, 4.68, 5.99], [4.65, 2.79, 9.92], [1.94, 0.68, 3.47], [8.07, 7.08, 8.38], [6.65, 2.63, 3.98], [5.96, 5.48, 9.91], [0.52, 3.28, 6.55], [0.05, 4.55, 2.0], [7.69, 1.77, 1.6], [9.38, 9.23, 6.77], [5.09, 1.04, 1.17], [7.99, 4.53, 1.98], [7.61, 7.68, 2.08], [7.09, 5.76, 4.24], [9.43, 6.65, 3.1], [1.4, 8.38, 7.82], [2.41, 7.7, 5.15], [3.53, 1.63, 7.77], [4.97, 6.18, 5.87], [5.5, 3.54, 1.36], [6.56, 7.74, 10.56], [1.25, 2.2, 1.2], [5.14, 7.99, 4.11], [4.54, 4.59, 3.91]], "O": [[10.03, 0.34, 4.61], [4.68, 3.73, 7.6], [0.39, 0.05, 8.51], [2.99, 8.44, 2.67], [3.88, 7.17, 9.88], [10.2, 5.42, 7.79], [8.41, 4.13, 6.14], [7.34, 3.27, 10.15], [1.67, 6.61, 9.59], [5.14, 10.32, 9.79], [3.96, 8.76, 6.68], [0.37, 5.21, 4.76], [0.37, 10.46, 1.47], [2.75, 1.76, 5.52], [6.82, 1.78, 7.52], [2.77, 10.64, 0.7], [7.15, 7.93, 5.97], [10.42, 7.73, 9.24], [9.81, 8.61, 1.57], [9.32, 1.11, 6.96], [4.86, 9.07, 1.36], [6.29, 0.0, 3.21], [9.13, 3.12, 8.31], [3.23, 5.38, 8.39], [1.39, 6.57, 2.85], [1.02, 2.45, 9.5]], "Si": [[0.09, 5.72, 3.23], [0.82, 10.46, 4.43], [2.32, 8.8, 6.48], [5.89, 3.9, 10.36], [4.28, 4.77, 2.24], [5.16, 6.75, 0.05], [4.09, 7.64, 5.45], [6.99, 3.15, 2.34], [9.02, 10.7, 5.83], [9.44, 4.47, 0.9], [6.38, 0.3, 6.87], [9.77, 4.0, 7.07], [1.8, 7.92, 3.59], [7.89, 8.45, 7.34], [6.66, 0.43, 1.7], [1.68, 0.66, 1.71], [6.83, 10.28, 9.7], [0.2, 9.59, 7.45], [7.4, 6.43, 9.84], [6.3, 0.98, 4.5], [8.35, 1.72, 8.12], [9.56, 6.38, 8.92], [1.56, 3.63, 2.13], [6.29, 7.02, 4.97], [1.45, 4.1, 5.33], [4.51, 7.94, 2.51], [8.33, 2.1, 0.04], [4.34, 10.38, 0.5], [7.86, 6.05, 2.79]], "Zr": [[6.55, 4.16, 5.39], [1.34, 1.67, 7.74]]}}, "density": {"method": "The volume that VASP's r²SCAN+rVV10 gave after the learned potential's quench.", "known_error": "It was 4% from the measured density (root mean square) in 45 oxide glasses and dense films.", "g_per_cm3": 2.75}, "thermal_conductivity": {"method": "Calculated by the harmonic theory of Allen and Feldman, in r²SCAN+rVV10 without spin, by our plane-wave PAW DFT code. That relaxed the cell's atoms again at its volume, to 0.003 eV/Å, and found its force constants by perturbation theory, at 500 eV and Γ. They were interpolated to 4×4×4 wavevectors, with the long-ranged forces of the Born charges. A mode's diffusivity sums its couplings to the others by the heat flux, and we gave that sum's delta function a Gaussian's standard deviation of 1.8 meV, which is four spacings of the lower half of the modes. The modes have Bose–Einstein statistics, and the structure is frozen at every temperature. Anharmonicity, the long free paths of sound waves, any electrons' heat and a film's interfaces are left out.", "known_error": "It usually reads low, and it failed its check on films. For about 55 bulk oxide glasses at room temperature, it gave a median 0.8 of the measured value, and 0.65 to 1.1 for eight in ten. About a quarter of those were measured as diffusivities, which we multiplied by our own heat capacities. For 19 oxide and nitride films the median was 0.8 too, but that range was 0.5 to 1.6, and it predicted the changes between one laboratory's films no better than assuming none. In–Zn and In–Ga–Zn oxides read 0.45 to 0.75, and no oxide of Hf or Zr could be checked. Other temperatures are nearly unchecked, and the cold values can be much lower still, as Si₃N₄'s was at 100 K.", "at_300_k_w_per_m_k": 0.965, "along_x_y_and_z_at_300_k_w_per_m_k": [0.988, 0.906, 0.999], "by_temperature_w_per_m_k": {"100 K": 0.374, "150 K": 0.58, "200 K": 0.742, "250 K": 0.867, "300 K": 0.965, "400 K": 1.1, "500 K": 1.19, "600 K": 1.25}}, "dielectric_response": {"method": "Perturbation theory in r²SCAN+rVV10 by our DFT code, on a shifted 2×2×2 mesh, with the ions' part from the harmonic modes at Γ. One soft mode can dominate that part in a cell.", "known_error": "These weren't themselves checked against measurements. In 356 oxide cells both constants were a median 2% above those of a method in VASP, whose static constant erred by about 25% against measured oxides. That one was 1.6 to 1.8 times too high for five of nine films with much La or Zr, and only 0.4 to 0.6 of the four highest measured constants, those of Nb₂O₅, SrTa₂O₆, LaLuO₃ and a bismuth borate.", "electronic_dielectric_constant": 3.34, "static_dielectric_constant": 6.83, "mean_born_charges_e": {"B": 2.28, "N": -2.24, "O": -1.88, "Si": 3.22, "Zr": 4.48}}, "run_times": ["r²SCAN+rVV10 relaxation, perturbation theory with a field and Allen–Feldman sums in our DFT code (105 atoms): 478 s on 16 vCPUs (AMD EPYC)."]}